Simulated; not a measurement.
{"formula": "Tl2Pb2Se3", "space_group": "C2/m", "property": "orbital make-up of the electronic states", "method": {"name": "r²SCAN+rVV10, with Löwdin's projections of the states", "program": "our DFT code", "known_error": "In our tests on 61 crystals, our DFT code and VASP agreed within 0.05 eV on a centre and 1 point on a share nine times in ten, but another choice of orbitals often changes a share by 10 to 60% of itself, and typically moves a centre by 0.1 eV, or by 0.3 for an early metal's d and 0.7 for a metal's p."}, "notes": ["Our DFT code projects the states on free atoms' orbitals, made orthogonal by Löwdin's method, and our own script averages over energy, so counts and shares are approximate.", "A shell's centre is the mean energy of the middle 80% of its filled states, over all its element's atoms, and its marks are the means around their 10% and 90% points. Its count includes its share of the bonds, so a formally empty shell has one too.", "Energies are from the valence-band top, and states are counted down to −17 eV. A shell may have gaps between its marks, so its centre is a mean and needn't be a level. Weight in a distant band can pull a mark far out, and the centre too.", "The shares of the highest filled and the lowest empty state are means over any states that are degenerate with them. Those within 0.3 eV can differ, since a flatter band nearby can outweigh that state.", "The rest of the states lies in shells that aren't named, such as most elements' outer s, or in no orbital, as between the atoms.", "These states are calculated without spin–orbit coupling, which would split Pb 6p, Se 4p and Tl 6p, and could mix or swap the make-up of the band edges.", "The remaining notes are on the crystal's structure and ground state.", "The ground state's two gaps alone don't show whether spin–orbit coupling has inverted the bands.", "Without spin–orbit coupling, the gap in r²SCAN+rVV10 of a compound of Pb, Bi or Po can be far wider than the real one, as it is in PbTe and Bi₂Te₃.", "With spin–orbit coupling a gap in r²SCAN+rVV10 is usually too narrow, unless the bands are inverted, so it needn't be nearer the real one than the gap without."], "structure": {"cell": {"a": 14.459, "b": 4.318, "c": 6.818, "beta": 93.45}, "sites": [["Tl", "4i", 0.109, 0, 0.4049], ["Pb", "4i", 0.3685, 0, 0.1351], ["Se", "2a", 0, 0, 0], ["Se", "4i", 0.2746, 0, 0.7646]], "relaxed_in": "r²SCAN+rVV10", "starting_structure": "a calculated one from the Alexandria database"}, "values": {"filled_shells": {"Tl 6s": {"electrons_per_atom": 1.8, "centre_eV": -5.06, "lower_mark_eV": -6.7, "upper_mark_eV": -1.1}, "Tl 6p": {"electrons_per_atom": 1.2, "centre_eV": null, "lower_mark_eV": null, "upper_mark_eV": -1.1}, "Pb 6s": {"electrons_per_atom": 1.9, "centre_eV": -7.68, "lower_mark_eV": -9.8, "upper_mark_eV": -2.3}, "Pb 6p": {"electrons_per_atom": 1.7, "centre_eV": null, "lower_mark_eV": null, "upper_mark_eV": -1.4}, "Se 4p": {"electrons_per_atom": 4.5, "centre_eV": -2.37, "lower_mark_eV": -5.7, "upper_mark_eV": -0.9}}, "shares_within_0.3_eV_of_the_valence_band_top_percent": {"Se 4p": 59, "Tl 6s": 20, "Pb 6s": 10, "Pb 6p": 6, "Tl 6p": 4, "the rest": 2}, "shares_within_0.3_eV_of_the_conduction_band_bottom_percent": {"Tl 6p": 35, "Pb 6p": 31, "Se 4p": 12, "Tl 6s": 4, "Pb 6s": 4, "the rest": 15}, "shares_of_the_highest_filled_state_percent": {"Se 4p": 61, "Tl 6s": 19, "Pb 6s": 14, "Tl 6p": 2, "Pb 6p": 2, "the rest": 1}, "shares_of_the_lowest_empty_state_percent": {"Tl 6p": 36, "Pb 6p": 35, "Se 4p": 6, "Tl 6s": 4, "Pb 6s": 3, "the rest": 16}}, "ground_state": {"method": "r²SCAN+rVV10", "program": "our DFT code", "energy_above_hull_meV_per_atom": 32, "magnetic_order": "none"}, "notes_on_the_results": {"notes": ["Part of Tl 6p lies far down, among the s bands, which pull its lower mark down to −12.9 eV, and can pull its centre too, which comes out at −4.14 eV, so neither is given as a value.", "Part of Pb 6p lies far down, among the s bands, which pull its lower mark down to −11.6 eV, and can pull its centre too, which comes out at −3.68 eV, so neither is given as a value."]}, "run_times": {"this_property": ["Our DFT code, r²SCAN+rVV10 single point with density of states (7 atoms, 245 k-points, 1,568-point k-mesh for the density of states): 27 s on 16 vCPUs (AMD EPYC)."]}}